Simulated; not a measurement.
{"subject": "InP with Cl on 3.12% of the P sites (6.1×10²⁰ cm⁻³)", "series": ["Dopants on 3.12% of the P sites of InP (6.1×10²⁰ cm⁻³)", "Cl on P in InP"], "host": {"name": "InP", "space_group": "F-43m", "conventional_vectors_ang": {"a": [5.886, 0.0, 0.0], "b": [0.0, 5.886, 0.0], "c": [0.0, 0.0, 5.886]}, "about": "Its lattice was relaxed beforehand in our DFT code, with r²SCAN+rVV10.", "conduction_edge_at": "Γ", "valence_edge_at": "Γ"}, "cell": {"about": "One neutral dopant in a periodic cell with the undoped lattice, so the dopants form an ordered array, all of them substitutional, with no pairs, clusters or compensating defects. It doesn't show whether so much can be dissolved, or how much of it would be active in a real sample. In particular, one neutral dopant can't form a negative DX centre by taking another's electron.", "formula": "In32P31Cl", "nearest_dopants_apart_ang": 11.8, "vectors_ang": [[11.771, 0.0, 0.0], [0.0, 11.771, 0.0], [0.0, 0.0, 11.771]]}, "structure": {"method": "r²SCAN in VASP 6.6.1 (our patched build), on a k-mesh of 3×3×3, through Γ, with our own optimiser. PBEsol first relaxed 6 starts with no symmetry in a cell of 64 atoms: the dopant on its site, with its neighbours moved out or in, with a bond broken in either of two ways, and shaken. r²SCAN then relaxed the lowest few there, each with the symmetry that it nearly had, and the best once more with no symmetry and a bond stretched. That search was repeated in a cell of 32 atoms, where free electrons cost more, and its best form, if new, was tried too. A form with less symmetry is taken only if it's lower by about 0.03 eV. In r²SCAN, a dopant whose valence differs from the replaced atom's began with a moment, and unless one is given lost it, or was lower without it. A hybrid's own relaxation, which wasn't run, might trap a carrier that this leaves free.", "known_error": "The search can miss a lower form for a dopant with two or more spare electrons. ", "site": "P site, beside 4 In", "point_group": "m", "keeps_the_site's_symmetry": false, "dopant's_move_ang": 1.11, "bonds_ang": ["In 2.571", "In 2.571", "In 3.095", "In 3.148"], "the_replaced_atom's_bonds_ang": ["In 2.549", "In 2.549", "In 2.549", "In 2.549"], "atoms_near_the_dopant_ang": ["Cl 0.000 0.000 0.000", "In -0.733 -1.779 -1.705", "In -0.733 1.705 1.779", "In 2.735 1.024 -1.024", "In 2.734 -1.103 1.103", "P -1.940 -0.019 -3.008", "P -1.940 3.008 0.019", "P -1.934 -0.061 3.078", "P -1.934 -3.078 0.061", "In -3.345 1.420 -1.420", "In -3.347 -1.497 1.497", "P 1.251 2.688 -2.688", "P 1.251 -2.764 2.764"], "other_forms": [{"energy_over_it_eV": 0.37, "site": "P site, beside 4 In", "point_group": "3m", "keeps_the_site's_symmetry": false, "dopant's_move_ang": 1.23, "bonds_ang": ["In 2.685", "In 2.685", "In 2.685", "In 3.271"]}, {"energy_over_it_eV": 0.78, "site": "P site, beside 4 In", "point_group": "-43m", "keeps_the_site's_symmetry": true, "dopant's_move_ang": 0.0, "bonds_ang": ["In 2.745", "In 2.745", "In 2.745", "In 2.745"]}], "notes": ["Here the host is distorted throughout the cell, which changes its bands too."]}, "lattice_strain": {"method": "r²SCAN in VASP 6.6.1 (our patched build): the doped cell's stress, less the undoped cell's and corrected for the plane waves' cutoff and the forces left on its atoms, over the host's stiffness. This is the strain that would free the cell, to first order, averaged over the dopant's orientations. It includes the free carriers' own effect. The bands below are at the undoped lattice, and the gap's further change is the undoped host's under this strain, in r²SCAN.", "known_error": "Against measured lattices, for 17 dopants in Si, Ge, diamond, GaAs, GaSb and two oxides, the median error in the strain over the dopants' density was 0.25 Å³, or 9%, with every sign right, which passed our check. In those oxides, Nb's in SrTiO₃ was 1% too large, and Sn's in In₂O₃ 37% too small. It has no layered host.", "mean_linear_strain_percent": 0.067, "linear_strain_over_the_dopants'_density_ang3": 1.1, "gap's_further_change_eV": -0.012}, "bands": {"method": "Each method is a self-consistent run in VASP 6.6.1 (our patched build) on the structure above, with a Gaussian smearing of 0.08 eV and no spin–orbit coupling. Our own script unfolds its orbitals by projecting them on the host's Bloch states. A doped cell's band edge is where most of the weight of the host's edge state has gone, so the dopant's own states may lie in the gap beyond it. Where the dopant splits degenerate states, an edge or valley is the mean of those that fold onto one k-point of the cell. Changes are from the same cell with no dopant, and an edge's own shift is against the mean potential at the cores of the host's atoms beyond the dopant's neighbours. A share on an atom is that of the weight within all the atoms' spheres. Carriers count as free where over half of their orbital (or 35%, if that gives a whole number of them) lies on the host's few states nearest the edge, or nearly all on its nearest dozen, and the edge itself holds some. Two filled orbitals that share one such state evenly count as one. The plane waves reach 330 eV, with the PAW files Cl_GW, In_d_GW and P_GW. The array folds host states near the conduction edge onto each other, and the dopant's self-consistent potential mixes them. The scattering potential is the root-mean-square matrix element between those that first become nearly level, about 0.90 eV from the edge and 0.93 Å⁻¹ apart, times the cell's volume. Where a second band is nearly level at the same wavevector, the mean includes the element with it too, which may be zero by symmetry. In the Born approximation the rate of scattering between them goes as its square. It isn't a mobility, and says nothing of scattering between other states. It's left out where the dopant mixes them strongly with further levels. Levels are from the doped cell's valence edge, and their ranges are over the k-points that were run. The dopant's own are the states with over a quarter of their weight on it, within the energies that were looked at.", "known_error": "Which of a dopant's carriers are bound, and its own levels, weren't checked against measurements, and one dopant in a cell can't be a mixture of charge states. Mo on 6.25% of In₂O₃'s In sites has no free electrons here in HSE06, though measured Mo-doped films have 2 to 5×10²⁰ cm⁻³. In our tests on F in ZnO and Al in Si, a cutoff of 620 eV with finer grids moved the meta-GGAs' change of gap, Fermi level and mass by at most 1%. For Al in 54 atoms of Si, a finer k-mesh moved HSE06's by 3%, 1% and under 1%. The array's shape matters. For 147 dopants in two shapes of cell, scaled to one concentration, r²SCAN's change of gap differed by a median of 0.012 eV (28% of it), and for one in ten by over 0.04 eV, or more than its own size. ", "HSE06, a screened hybrid": {"k_mesh": "2×2×2, shifted off Γ", "spin": "It was run without spin.", "outcome": "It gives no free carriers.", "undoped_gap_eV": 1.393, "gap_change_eV": 0.134, "conduction_edge": {"shift_eV": 0.106, "weight_kept_percent": 78, "on_the_dopant_percent": 0.2, "split_between": [{"shift_eV": -1.254, "weight_percent": 7}, {"shift_eV": 0.106, "weight_percent": 78}]}, "valence_edge": {"shift_eV": -0.028, "weight_kept_percent": 82, "on_the_dopant_percent": 1.4, "split_between": [{"shift_eV": -0.287, "weight_percent": 9}, {"shift_eV": -0.09, "weight_percent": 60}, {"shift_eV": 0.139, "weight_percent": 22}]}, "gap_between_the_cell's_filled_and_empty_bands_at_the_k_points_run_eV": 1.268, "scattering_potential_for_electrons_eV_ang3": 82.0, "impurity_bands_in_the_gap": [{"mean_eV": 0.25, "range_eV": [0.17, 0.26], "filled_percent": 100, "on_the_dopant_percent": 9, "on_its_neighbours_percent": 34, "can_hold_electrons": 2}], "energies_looked_at_eV": [-1.2, 3.8], "notes": ["The cell's own gap is narrower than that between these edges, since other states lie between them."]}, "r²SCAN, a meta-GGA": {"k_mesh": "3×3×3, through Γ", "spin": "It was run without spin.", "outcome": "It gives no free carriers.", "gap_change_eV": 0.138, "conduction_edge": {"shift_eV": 0.106, "weight_kept_percent": 75, "on_the_dopant_percent": 0.2, "split_between": [{"shift_eV": -1.372, "weight_percent": 8}, {"shift_eV": -0.966, "weight_percent": 8}, {"shift_eV": 0.106, "weight_percent": 75}]}, "valence_edge": {"shift_eV": -0.032, "weight_kept_percent": 83, "on_the_dopant_percent": 1.3, "split_between": [{"shift_eV": -0.296, "weight_percent": 8}, {"shift_eV": -0.087, "weight_percent": 59}, {"shift_eV": 0.11, "weight_percent": 23}]}, "gap_between_the_cell's_filled_and_empty_bands_at_the_k_points_run_eV": 0.96, "scattering_potential_for_electrons_eV_ang3": 84.0, "impurity_bands_in_the_gap": [{"mean_eV": 0.21, "range_eV": [0.14, 0.25], "filled_percent": 100, "on_the_dopant_percent": 9, "on_its_neighbours_percent": 34, "can_hold_electrons": 2}], "energies_looked_at_eV": [-1.2, 3.2], "notes": ["The cell's own gap is narrower than that between these edges, since other states lie between them."]}, "TASK, a meta-GGA made for band gaps": {"k_mesh": "3×3×3, through Γ", "spin": "It was run without spin.", "outcome": "It gives no free carriers.", "gap_change_eV": 0.067, "conduction_edge": {"shift_eV": 0.047, "weight_kept_percent": 80, "on_the_dopant_percent": 0.1}, "valence_edge": {"shift_eV": -0.02, "weight_kept_percent": 79, "on_the_dopant_percent": 1.5, "split_between": [{"shift_eV": -0.256, "weight_percent": 12}, {"shift_eV": -0.09, "weight_percent": 60}, {"shift_eV": 0.197, "weight_percent": 19}]}, "gap_between_the_cell's_filled_and_empty_bands_at_the_k_points_run_eV": 1.576, "scattering_potential_for_electrons_eV_ang3": 91.0, "impurity_bands_in_the_gap": [{"mean_eV": 0.27, "range_eV": [0.22, 0.31], "filled_percent": 100, "on_the_dopant_percent": 9, "on_its_neighbours_percent": 32, "can_hold_electrons": 2}], "energies_looked_at_eV": [-1.2, 3.7], "notes": ["The cell's own gap is narrower than that between these edges, since other states lie between them."]}, "LAK, a meta-GGA made for gaps and bonding": {"k_mesh": "3×3×3, through Γ", "spin": "It was run without spin.", "outcome": "It gives no free carriers.", "gap_change_eV": 0.077, "conduction_edge": {"shift_eV": 0.061, "weight_kept_percent": 78, "on_the_dopant_percent": 0.1, "split_between": [{"shift_eV": -1.388, "weight_percent": 8}, {"shift_eV": 0.061, "weight_percent": 78}]}, "valence_edge": {"shift_eV": -0.016, "weight_kept_percent": 77, "on_the_dopant_percent": 1.6, "split_between": [{"shift_eV": -0.203, "weight_percent": 14}, {"shift_eV": -0.081, "weight_percent": 60}, {"shift_eV": 0.211, "weight_percent": 17}]}, "gap_between_the_cell's_filled_and_empty_bands_at_the_k_points_run_eV": 1.32, "scattering_potential_for_electrons_eV_ang3": 70.0, "impurity_bands_in_the_gap": [{"mean_eV": 0.32, "range_eV": [0.23, 0.36], "filled_percent": 100, "on_the_dopant_percent": 9, "on_its_neighbours_percent": 36, "can_hold_electrons": 2}], "energies_looked_at_eV": [-1.2, 3.5], "notes": ["The cell's own gap is narrower than that between these edges, since other states lie between them."]}, "agreement": "The methods agree on the number of free carriers. At the undoped lattice the gap widens in HSE06, r²SCAN, TASK and LAK."}, "run_times": ["PBEsol relaxation of a doped cell in VASP, 12 runs (32 to 64 atoms): 77 to 396 s each on 8 vCPUs (AMD EPYC, Intel Xeon).", "r²SCAN relaxation of a doped cell in VASP, 7 runs (32 to 64 atoms): 570 to 2,431 s each on 32 vCPUs (AMD EPYC, Intel Xeon).", "r²SCAN relaxation of a doped cell in VASP, 6 runs (32 atoms): 307 to 1,041 s each on 16 vCPUs (AMD EPYC, Intel Xeon).", "r²SCAN bands of the doped cell in VASP (64 atoms): 639 s on 32 vCPUs (AMD EPYC).", "r²SCAN bands of the undoped cell in VASP (64 atoms): 1,051 s on 32 vCPUs (AMD EPYC).", "TASK bands of the doped cell in VASP (64 atoms): 970 s on 32 vCPUs (AMD EPYC).", "TASK bands of the undoped cell in VASP (64 atoms): 557 s on 32 vCPUs (Intel Xeon).", "LAK bands of the doped cell in VASP (64 atoms): 692 s on 32 vCPUs (AMD EPYC).", "LAK bands of the undoped cell in VASP (64 atoms): 528 s on 32 vCPUs (AMD EPYC).", "HSE06 bands of the doped cell in VASP (64 atoms): 6,895 s on 32 vCPUs (Intel Xeon).", "HSE06 bands of the undoped cell in VASP (64 atoms): 7,605 s on 32 vCPUs (AMD EPYC).", "r²SCAN stress of the doped cell in VASP (64 atoms): 1,186 s on 32 vCPUs (Intel Xeon).", "r²SCAN stress of the undoped cell in VASP (64 atoms): 511 s on 32 vCPUs (AMD EPYC)."]}